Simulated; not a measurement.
{"formula": "Ba8Se3S4", "space_group": "C2/m", "property": "Bader charges", "method": {"name": "r²SCAN+rVV10, with Bader's analysis of the density", "program": "our DFT code", "known_error": "In our tests on over 100 crystals, our DFT code's and VASP's mean charges of an element differed by 0.01 e in the median, and by about 0.3 e at most, in perchlorates, where our DFT code's match a calculation with all the electrons."}, "notes": ["Sites are numbered by element in the order of the structure's list, and are given only where an element's atoms differ by 0.05 e or more.", "A Bader charge is not an oxidation state: in a salt it's usually smaller, and in an alloy it also counts how the atoms share the space.", "Our own script averages the atoms' charges, and gives any maximum of the density on a bond between two like atoms of a non-metal or metalloid to those atoms.", "Electrons between the atoms, as in an electride, count as an atom's unless the density has a maximum there."], "caution": "The crystal's structure or ground state is in some doubt; see the notes after the results.", "structure": {"cell": {"a": 12.936, "b": 12.938, "c": 9.133, "beta": 134.89}, "sites": [["Ba", "4g", 0, 0.2526, 0], ["Ba", "4h", 0, 0.2559, 0.5], ["Ba", "4i", 0.2586, 0, 0.5059], ["Ba", "4i", 0.2593, 0, 0.0125], ["Se", "2a", 0, 0, 0], ["Se", "4e", 0.25, 0.25, 0], ["S", "2b", 0, 0.5, 0], ["S", "2d", 0, 0.5, 0.5], ["S", "4f", 0.25, 0.25, 0.5]], "relaxed_in": "r²SCAN+rVV10", "starting_structure": "a calculated one from the Alexandria database"}, "values": {"mean_charges_e": {"Ba": 1.36, "Se": -1.48, "S": -1.5}, "charges_of_unlike_sites_e": {"Ba1": 1.41, "Ba2": 1.34, "Ba3": 1.35, "Ba4": 1.33}, "mean_basin_volumes_Å3": {"Ba": 30.8, "Se": 42.2, "S": 38.3}, "electrons_outside_the_atoms_per_formula_unit": 0.43}, "ground_state": {"method": "r²SCAN+rVV10", "program": "our DFT code", "energy_above_hull_meV_per_atom": 31, "magnetic_order": "ferromagnetic", "kind_of_order_is_decided_in_this_method": false}, "notes_on_the_results": {"notes": ["The density has maxima away from the nuclei, whose 0.43 electrons per formula unit belong to no atom.", "The basins leave out 3% of the cell, where the density is under 0.001 electrons per bohr³ or belongs to no atom.", "The remaining notes are on the crystal's structure and ground state.", "The magnetic order is undecided, since a rougher run with opposed spins, which are slight within the atomic spheres, ended near or below parallel spins and wasn't followed up. DFT often gives a metal weak moments that the real one lacks, so this one's may not be real."]}, "run_times": {"this_property": ["Our DFT code, r²SCAN+rVV10 single point with Bader charges (15 atoms, 192 k-points, spin-polarised): 2.9 min on 16 vCPUs (AMD EPYC)."]}}